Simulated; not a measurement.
{"formula": "ZnC2O4", "space_group": "P2_1/c", "property": "point defect", "of": {"defect": "Zn vacancy"}, "method": {"name": "HSE06 supercell at one k-point, with the atoms held where r²SCAN left them after a search in PBEsol, and corrected for its size", "program": "VASP 6.6.1, with our DFT code for the band gap and the permittivities, and pydefect 0.10.1 for the correction"}, "notes": ["Charges from +4 to −2 were calculated, in a supercell of 84 atoms whose images lie 10.2 Å apart. There, at one mean-value k-point, away from Γ, VASP relaxed 22 defect structures with PBEsol, and then, with r²SCAN, the best at each charge that the defect held. A relaxation stops, often at its first step in the second functional, once it is predicted to gain under 4 meV more in the first or 8 meV in the second, and that gain is counted. One that runs out of steps may have up to 50 meV left. The size correction (after Kumagai and Oba) uses a static permittivity of 7 to 24 by axis.", "The remaining notes are on the crystal's structure and ground state.", "The gap in r²SCAN is typically 20 to 30% too narrow, by our tests."], "caution": "Some of these results are doubtful; see the notes after them.", "values": {"stable_charges": null, "transition_levels": null}, "structure": {"cell": {"a": 5.331, "b": 5.118, "c": 6.132, "beta": 119.68}, "sites": [["Zn", "2a", 0, 0, 0], ["C", "4e", 0.4554, 0.1182, 0.9101], ["O", "4e", 0.2015, 0.2029, 0.8223], ["O", "4e", 0.3574, 0.7099, 0.6351]], "relaxed_in": "r²SCAN", "starting_structure": "a calculated one from the Materials Project"}, "ground_state": {"method": "r²SCAN", "program": "our DFT code", "energy_above_hull_meV_per_atom": 81, "magnetic_order": "none"}, "notes_on_the_results": {"notes": ["VASP then ran HSE06 on five of the defect's structures and on the perfect cell, with the atoms held. Those are the states that were stable in r²SCAN or might become so, and the hybrid hasn't tested any other charge. The valence-band top is the perfect cell's highest level, moved by r²SCAN's step from its k-point to the true top, and the gap of 5.2 eV is HSE06's by our DFT code.", "Its levels in HSE06 aren't settled, since not every run finished soundly.", "Counting from the valence-band top, the study from r²SCAN's energies, in the same gap, has (+2/0) at 1.79 eV; (0/−2) at 2.65 eV.", "These further numbers aren't settled. By HSE06's own states, at +2, +1, 0 and −2, (+2/0) lies 1.77 eV above the valence-band top, and (0/−2) lies 2.55 eV below the conduction-band bottom."], "on_the_method": {"known_error": "This sort of defect wasn't checked systematically, but donors' levels deeper than 0.1 eV were 0.3 eV from measured ones on average, and anion vacancies' 0.5 eV."}}, "run_times": {"this_property": ["Our DFT code, r²SCAN single point (14 atoms, 72 k-points): 7 s on 4 vCPUs (AMD EPYC).", "Our DFT code, HSE06 single point with band energies (14 atoms, 36 k-points, bands at 1 k-point): 26 s on 16 vCPUs (AMD EPYC).", "Our DFT code, r²SCAN single point with band energies (14 atoms, 144 k-points, bands at 4 k-points): 10 s on 4 vCPUs (AMD EPYC).", "Our DFT code, r²SCAN DFPT Γ-point phonons, permittivity and Born charges with their ground state (14 atoms, 72 k-points, further k-points of its own for the field's response): 23 s on 16 vCPUs (AMD EPYC).", "pydefect, finite-size charge corrections, 24 runs: 2 to 4 s each on 4 vCPUs, summing to 61 s.", "Its runs, timed or not, include those on the perfect crystal, and the semilocal search for the defect's structures."]}}